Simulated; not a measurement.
{"formula": "CsRbNa2Cl4", "space_group": "P2/m", "property": "effective masses", "method": {"name": "r²SCAN+rVV10 without spin–orbit coupling or phonons, as the bare bands' conductivity masses, averaged over each edge's carriers at 300 K", "program": "The DFT code and BoltzTraP2 26.3.1", "known_error": "In our tests against HSE06 with spin–orbit coupling, r²SCAN's mean masses were 8% off for the electrons of 12 semiconductors and 13% off for the holes of nine, which were mostly too light."}, "notes": ["A carrier's mass is the harmonic mean over directions.", "The distance to the next band is the least at one k-point, among the states within 0.1 eV of the edge.", "The remaining notes are on the crystal's structure and ground state.", "The gap of a halide in r²SCAN+rVV10 is typically 25 to 35% too narrow, by our tests."], "values": {"electron_mass_mₑ": 0.44, "electron_masses_by_direction_mₑ": {"along b": 0.42, "along a": 0.42, "normal to the ab plane": 0.47}, "electron_density_of_states_mass_mₑ": 0.43, "effective_density_of_conduction_states_at_300_K_per_cm3": 7.1e+18, "conduction_bottom_at": "Γ", "distance_to_the_next_conduction_band_eV": 0.65, "hole_mass_mₑ": 3.0, "hole_masses_by_direction_mₑ": {"at 2° from [101]": 1.3, "along b": 5.5, "at 5° from [10−1]": 16}, "hole_density_of_states_mass_mₑ": 4.9, "effective_density_of_valence_states_at_300_K_per_cm3": 2.7e+20, "valence_top_at": "Γ", "distance_to_the_next_valence_band_eV": 0.05}, "structure": {"cell": {"a": 7.382, "b": 4.251, "c": 7.786, "beta": 108.37}, "sites": [["Cs", "1a", 0, 0, 0], ["Rb", "1e", 0.5, 0.5, 0], ["Na", "1f", 0, 0.5, 0.5], ["Na", "1g", 0.5, 0, 0.5], ["Cl", "2m", 0.2426, 0, 0.7056], ["Cl", "2n", 0.2741, 0.5, 0.3012]], "relaxed_in": "r²SCAN+rVV10", "starting_structure": "a calculated one from the Alexandria database"}, "ground_state": {"method": "r²SCAN+rVV10", "program": "dft", "energy_above_hull_meV_per_atom": 62, "magnetic_order": "none"}, "run_times": {"this_property": ["r²SCAN+rVV10 single point with band energies, 5 runs (8 atoms, 48 k-points): from 5 s (bands at 72 k-points) to 21 s (bands at 320 k-points) on 16 vCPUs, summing to 50 s.", "BoltzTraP2, band interpolation and Boltzmann transport (8 atoms, 9 bands, 585 irreducible k-points): 13 s on 4 vCPUs (AMD EPYC).", "Together these used 14 vCPU-minutes."]}}